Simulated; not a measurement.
{"material": "amorphous Hf₀.₈Al₀.₂O₁.₉ on GaN", "family": "amorphous insulators on GaN and silicon carbide", "design": {"channel": "GaN", "host": "Hf", "guest": "Al", "share": 0.2, "nitrogen": 0}, "what": "one periodic stack of amorphous Hf₀.₈Al₀.₂O₁.₉ and GaN(0001), with two interfaces", "formula": "Al8Ga120Hf32H18N120O85", "method": "Quenched from the melt with the learned potential PET-MAD, and partly relaxed in r²SCAN with the channel's inner planes held. The barriers use this stack's line-up, HSE06 edges for the channel, and dielectric-dependent PBE0 edges for the vibrating glass. The channel is two mirrored halves, whose backs are capped with hydrogen and face each other across a gap.", "check_against_measurements": {"summary": "Barriers for holes were compared with 18 photoemission values from three groups, mostly of simple oxides on GaN. A change of insulator within one group's values was 0.63 eV off, against 1.03 eV for predicting no change, but among the metal oxides alone it was hardly better than predicting no change. Barriers for electrons failed the same check (1.6 eV off, no better than no change), and oxynitrides, the interface's own dipole and the other properties are unchecked.", "properties": {"barrier for holes": {"bar": "missed, with an error in a change of 0.63 eV, where 0.5 was allowed and predicting no change gives 1.03", "least_change_taken_as_resolved": "0.65 eV"}}, "failed": {"barrier for electrons": "an error in a change of 1.63 eV, against a bar of 0.50 and 1.60 for predicting no change"}}, "known_limit": "Against 12 measured cases on GaN and SiC, ten of this method's conduction edges were within about 0.8 eV, as often high as low. MgO's was about 3 eV too low, and that of an oxide of Al and Ti 1.5 eV too high. So a change in the barrier for electrons between insulators was no better than predicting none.", "caveats": ["By our own rule, a cell is partly crystallised if its cations' strongest Bragg peak is over half a perfect crystal's. Glassy ones have 0.15 to 0.4 of it, and some lie between.", "The hybrid's gaps of these glasses can miss those of real films by about 2 eV either way. Silica's is 9.9 eV against a measured 8.9 (Afanas'ev and Stesmans, 2000), and MgO's barriers on GaN are 2.3 eV for holes and 0.1 for electrons, against a measured 1.2 and 2.8 (Supardan and colleagues, 2019)."], "against_photoemission": "This very pair wasn't compared. In the check's HfO₂ on GaN, the barrier for holes is 0.31 eV above the median of 2 series of measurements (whose values span 1.3 eV). This design may miss by another amount.", "quench_ps": 13.8, "partly_crystallised": false, "strongest_bragg_peak_of_the_cations": 0.253, "barriers_ev": {"electrons": 2.489, "holes": 0.747}, "r2scan_gap_at_one_k_point_ev": 2.248, "largest_force_left_ev_angstrom": 0.127, "structure_from_learned_potential": {"lattice_angstrom": [[9.567, 5.524, 0.0], [-9.567, 5.524, 0.0], [0.0, 0.0, 45.736]], "sites_fractional": [["Ga", 0.0003, 0.498, 0.6138], ["Ga", 0.1666, 0.8303, 0.6128], ["Ga", 0.0013, 0.9984, 0.6138], ["Ga", 0.1653, 0.3311, 0.6118], ["Ga", 0.3327, 0.6662, 0.6132], ["Ga", 0.3371, 0.1699, 0.6139], ["Ga", 0.4974, 0.4974, 0.6115], ["Ga", 0.6644, 0.829, 0.6134], ["Ga", 0.5009, 0.0003, 0.6123], ["Ga", 0.6701, 0.3335, 0.6116], ["Ga", 0.8362, 0.666, 0.6109], ["Ga", 0.8335, 0.1651, 0.6147], ["N", 0.1664, 0.6639, 0.5993], ["N", 0.333, 0.0008, 0.5998], ["N", 0.1688, 0.1641, 0.5996], ["N", 0.3317, 0.4999, 0.5986], ["N", 0.5003, 0.8327, 0.5996], ["N", 0.5025, 0.3333, 0.5991], ["N", 0.6661, 0.6644, 0.5989], ["N", 0.8313, 0.9979, 0.6004], ["N", 0.6685, 0.1656, 0.599], ["N", 0.836, 0.4988, 0.5985], ["N", 0.0032, 0.8333, 0.5986], ["N", 0.9965, 0.3309, 0.5991], ["Ga", 0.1666, 0.6661, 0.5566], ["Ga", 0.3331, 0.0004, 0.5568], ["Ga", 0.1669, 0.1657, 0.5568], ["Ga", 0.3326, 0.5001, 0.5562], ["Ga", 0.5001, 0.8332, 0.5566], ["Ga", 0.5, 0.3331, 0.5563], ["Ga", 0.6665, 0.6666, 0.5562], ["Ga", 0.833, 0.0001, 0.5572], ["Ga", 0.6676, 0.1664, 0.5565], ["Ga", 0.8342, 0.4996, 0.5561], ["Ga", 0.0009, 0.8338, 0.5563], ["Ga", 0.9989, 0.333, 0.5567], ["N", 0.0, 0.5, 0.5427], ["N", 0.1667, 0.8333, 0.5427], ["N", 0.0, 0.0, 0.5427], ["N", 0.1667, 0.3333, 0.5427], ["N", 0.3333, 0.6667, 0.5427], ["N", 0.3333, 0.1667, 0.5427], ["N", 0.5, 0.5, 0.5427], ["N", 0.6667, 0.8333, 0.5427], ["N", 0.5, 0.0, 0.5427], ["N", 0.6667, 0.3333, 0.5427], ["N", 0.8333, 0.6667, 0.5427], ["N", 0.8333, 0.1667, 0.5427], ["Ga", 0.0, 0.5, 0.4999], ["Ga", 0.1667, 0.8333, 0.4999], ["Ga", 0.0, 0.0, 0.4999], ["Ga", 0.1667, 0.3333, 0.4999], ["Ga", 0.3333, 0.6667, 0.4999], ["Ga", 0.3333, 0.1667, 0.4999], ["Ga", 0.5, 0.5, 0.4999], ["Ga", 0.6667, 0.8333, 0.4999], ["Ga", 0.5, 0.0, 0.4999], ["Ga", 0.6667, 0.3333, 0.4999], ["Ga", 0.8333, 0.6667, 0.4999], ["Ga", 0.8333, 0.1667, 0.4999], ["N", 0.1667, 0.6667, 0.4859], ["N", 0.3333, 1.0, 0.4859], ["N", 0.1667, 0.1667, 0.4859], ["N", 0.3333, 0.5, 0.4859], ["N", 0.5, 0.8333, 0.4859], ["N", 0.5, 0.3333, 0.4859], ["N", 0.6667, 0.6667, 0.4859], ["N", 0.8333, 1.0, 0.4859], ["N", 0.6667, 0.1667, 0.4859], ["N", 0.8333, 0.5, 0.4859], ["N", 0.0, 0.8333, 0.4859], ["N", 1.0, 0.3333, 0.4859], ["Ga", 0.1667, 0.6667, 0.4431], ["Ga", 0.3333, 1.0, 0.4431], ["Ga", 0.1667, 0.1667, 0.4431], ["Ga", 0.3333, 0.5, 0.4431], ["Ga", 0.5, 0.8333, 0.4431], ["Ga", 0.5, 0.3333, 0.4431], ["Ga", 0.6667, 0.6667, 0.4431], ["Ga", 0.8333, 1.0, 0.4431], ["Ga", 0.6667, 0.1667, 0.4431], ["Ga", 0.8333, 0.5, 0.4431], ["Ga", 0.0, 0.8333, 0.4431], ["Ga", 1.0, 0.3333, 0.4431], ["N", 0.0, 0.5, 0.4291], ["N", 0.1667, 0.8333, 0.4291], ["N", 0.0, 0.0, 0.4291], ["N", 0.1667, 0.3333, 0.4291], ["N", 0.3333, 0.6667, 0.4291], ["N", 0.3333, 0.1667, 0.4291], ["N", 0.5, 0.5, 0.4291], ["N", 0.6667, 0.8333, 0.4291], ["N", 0.5, 0.0, 0.4291], ["N", 0.6667, 0.3333, 0.4291], ["N", 0.8333, 0.6667, 0.4291], ["N", 0.8333, 0.1667, 0.4291], ["Ga", 0.0, 0.5, 0.3863], ["Ga", 0.1667, 0.8333, 0.3863], ["Ga", 0.0, 0.0, 0.3863], ["Ga", 0.1667, 0.3333, 0.3863], ["Ga", 0.3333, 0.6667, 0.3863], ["Ga", 0.3333, 0.1667, 0.3863], ["Ga", 0.5, 0.5, 0.3863], ["Ga", 0.6667, 0.8333, 0.3863], ["Ga", 0.5, 0.0, 0.3863], ["Ga", 0.6667, 0.3333, 0.3863], ["Ga", 0.8333, 0.6667, 0.3863], ["Ga", 0.8333, 0.1667, 0.3863], ["N", 0.1667, 0.6667, 0.3723], ["N", 0.3333, 1.0, 0.3723], ["N", 0.1667, 0.1667, 0.3723], ["N", 0.3333, 0.5, 0.3723], ["N", 0.5, 0.8333, 0.3723], ["N", 0.5, 0.3333, 0.3723], ["N", 0.6667, 0.6667, 0.3723], ["N", 0.8333, 1.0, 0.3723], ["N", 0.6667, 0.1667, 0.3723], ["N", 0.8333, 0.5, 0.3723], ["N", 0.0, 0.8333, 0.3723], ["N", 1.0, 0.3333, 0.3723], ["H", 0.3333, 1.0, 0.35], ["H", 0.1667, 0.1667, 0.35], ["H", 0.3333, 0.5, 0.35], ["H", 0.5, 0.8333, 0.35], ["H", 0.6667, 0.6667, 0.35], ["H", 0.6667, 0.1667, 0.35], ["H", 0.8333, 0.5, 0.35], ["H", 0.0, 0.8333, 0.35], ["H", 1.0, 0.3333, 0.35], ["Ga", 0.0016, 0.4972, 0.001], ["Ga", 0.1688, 0.8335, 0.999], ["Ga", 0.9993, 0.9943, 0.0017], ["Ga", 0.1713, 0.3413, 0.0002], ["Ga", 0.3315, 0.6679, 0.9979], ["Ga", 0.3305, 0.1655, 0.0006], ["Ga", 0.5024, 0.5015, 0.0004], ["Ga", 0.6658, 0.8326, 0.0029], ["Ga", 0.5058, 0.0039, 0.9996], ["Ga", 0.6657, 0.3298, 0.9989], ["Ga", 0.8381, 0.6673, 0.003], ["Ga", 0.8412, 0.1704, 0.9996], ["N", 0.1666, 0.6668, 0.0131], ["N", 0.3368, 0.0006, 0.0132], ["N", 0.1641, 0.1678, 0.0136], ["N", 0.3375, 0.5073, 0.0145], ["N", 0.4977, 0.8332, 0.0139], ["N", 0.5003, 0.3306, 0.0136], ["N", 0.6698, 0.6677, 0.0145], ["N", 0.8344, 0.001, 0.0146], ["N", 0.6727, 0.1678, 0.0134], ["N", 0.8321, 0.495, 0.0143], ["N", 0.0062, 0.8335, 0.0156], ["N", 0.0026, 0.3332, 0.0149], ["Ga", 0.1674, 0.6671, 0.0563], ["Ga", 0.3338, 0.0, 0.0563], ["Ga", 0.1662, 0.1673, 0.0567], ["Ga", 0.3339, 0.5016, 0.0567], ["Ga", 0.4987, 0.8331, 0.0567], ["Ga", 0.5004, 0.3329, 0.0565], ["Ga", 0.6666, 0.6664, 0.0572], ["Ga", 0.8337, 0.0009, 0.0571], ["Ga", 0.6678, 0.1671, 0.0564], ["Ga", 0.8329, 0.4982, 0.0569], ["Ga", 0.0014, 0.8336, 0.0576], ["Ga", 0.0003, 0.3331, 0.0571], ["N", 0.0, 0.5, 0.0708], ["N", 0.1667, 0.8333, 0.0708], ["N", 0.0, 0.0, 0.0708], ["N", 0.1667, 0.3333, 0.0708], ["N", 0.3333, 0.6667, 0.0708], ["N", 0.3333, 0.1667, 0.0708], ["N", 0.5, 0.5, 0.0708], ["N", 0.6667, 0.8333, 0.0708], ["N", 0.5, 0.0, 0.0708], ["N", 0.6667, 0.3333, 0.0708], ["N", 0.8333, 0.6667, 0.0708], ["N", 0.8333, 0.1667, 0.0708], ["Ga", 0.0, 0.5, 0.1136], ["Ga", 0.1667, 0.8333, 0.1136], ["Ga", 0.0, 0.0, 0.1136], ["Ga", 0.1667, 0.3333, 0.1136], ["Ga", 0.3333, 0.6667, 0.1136], ["Ga", 0.3333, 0.1667, 0.1136], ["Ga", 0.5, 0.5, 0.1136], ["Ga", 0.6667, 0.8333, 0.1136], ["Ga", 0.5, 0.0, 0.1136], ["Ga", 0.6667, 0.3333, 0.1136], ["Ga", 0.8333, 0.6667, 0.1136], ["Ga", 0.8333, 0.1667, 0.1136], ["N", 0.1667, 0.6667, 0.1276], ["N", 0.3333, 1.0, 0.1276], ["N", 0.1667, 0.1667, 0.1276], ["N", 0.3333, 0.5, 0.1276], ["N", 0.5, 0.8333, 0.1276], ["N", 0.5, 0.3333, 0.1276], ["N", 0.6667, 0.6667, 0.1276], ["N", 0.8333, 1.0, 0.1276], ["N", 0.6667, 0.1667, 0.1276], ["N", 0.8333, 0.5, 0.1276], ["N", 0.0, 0.8333, 0.1276], ["N", 1.0, 0.3333, 0.1276], ["Ga", 0.1667, 0.6667, 0.1704], ["Ga", 0.3333, 1.0, 0.1704], ["Ga", 0.1667, 0.1667, 0.1704], ["Ga", 0.3333, 0.5, 0.1704], ["Ga", 0.5, 0.8333, 0.1704], ["Ga", 0.5, 0.3333, 0.1704], ["Ga", 0.6667, 0.6667, 0.1704], ["Ga", 0.8333, 1.0, 0.1704], ["Ga", 0.6667, 0.1667, 0.1704], ["Ga", 0.8333, 0.5, 0.1704], ["Ga", 0.0, 0.8333, 0.1704], ["Ga", 1.0, 0.3333, 0.1704], ["N", 0.0, 0.5, 0.1844], ["N", 0.1667, 0.8333, 0.1844], ["N", 0.0, 0.0, 0.1844], ["N", 0.1667, 0.3333, 0.1844], ["N", 0.3333, 0.6667, 0.1844], ["N", 0.3333, 0.1667, 0.1844], ["N", 0.5, 0.5, 0.1844], ["N", 0.6667, 0.8333, 0.1844], ["N", 0.5, 0.0, 0.1844], ["N", 0.6667, 0.3333, 0.1844], ["N", 0.8333, 0.6667, 0.1844], ["N", 0.8333, 0.1667, 0.1844], ["Ga", 0.0, 0.5, 0.2271], ["Ga", 0.1667, 0.8333, 0.2271], ["Ga", 0.0, 0.0, 0.2271], ["Ga", 0.1667, 0.3333, 0.2271], ["Ga", 0.3333, 0.6667, 0.2271], ["Ga", 0.3333, 0.1667, 0.2271], ["Ga", 0.5, 0.5, 0.2271], ["Ga", 0.6667, 0.8333, 0.2271], ["Ga", 0.5, 0.0, 0.2271], ["Ga", 0.6667, 0.3333, 0.2271], ["Ga", 0.8333, 0.6667, 0.2271], ["Ga", 0.8333, 0.1667, 0.2271], ["N", 0.1667, 0.6667, 0.2411], ["N", 0.3333, 1.0, 0.2411], ["N", 0.1667, 0.1667, 0.2411], ["N", 0.3333, 0.5, 0.2411], ["N", 0.5, 0.8333, 0.2411], ["N", 0.5, 0.3333, 0.2411], ["N", 0.6667, 0.6667, 0.2411], ["N", 0.8333, 1.0, 0.2411], ["N", 0.6667, 0.1667, 0.2411], ["N", 0.8333, 0.5, 0.2411], ["N", 0.0, 0.8333, 0.2411], ["N", 1.0, 0.3333, 0.2411], ["H", 0.3333, 1.0, 0.2634], ["H", 0.1667, 0.1667, 0.2634], ["H", 0.3333, 0.5, 0.2634], ["H", 0.5, 0.8333, 0.2634], ["H", 0.6667, 0.6667, 0.2634], ["H", 0.6667, 0.1667, 0.2634], ["H", 0.8333, 0.5, 0.2634], ["H", 0.0, 0.8333, 0.2634], ["H", 1.0, 0.3333, 0.2634], ["O", 0.4933, 0.0968, 0.7055], ["O", 0.8404, 0.6611, 0.6508], ["O", 0.6134, 0.8158, 0.8352], ["O", 0.3551, 0.9832, 0.9175], ["O", 0.0473, 0.2232, 0.7106], ["Hf", 0.7871, 0.237, 0.8719], ["O", 0.0079, 0.0889, 0.7576], ["Hf", 0.6712, 0.8896, 0.8824], ["O", 0.7245, 0.2812, 0.8283], ["O", 0.1712, 0.8498, 0.9583], ["O", 0.1002, 0.4335, 0.8076], ["O", 0.6668, 0.0808, 0.9026], ["Hf", 0.9183, 0.7864, 0.9291], ["Hf", 0.3383, 0.3485, 0.9371], ["O", 0.5474, 0.4419, 0.849], ["O", 0.1211, 0.455, 0.7509], ["O", 0.1054, 0.6571, 0.8247], ["Hf", 0.3123, 0.4784, 0.7318], ["O", 0.1429, 0.9291, 0.821], ["O", 0.8739, 0.3045, 0.7746], ["O", 0.3432, 0.7249, 0.9577], ["O", 0.4969, 0.8158, 0.9082], ["Hf", 0.0189, 0.319, 0.6791], ["O", 0.3697, 0.1881, 0.6552], ["O", 0.2406, 0.3109, 0.7621], ["O", 0.5678, 0.3436, 0.7914], ["O", 0.6919, 0.3395, 0.6524], ["O", 0.2471, 0.7667, 0.8741], ["O", 0.3337, 0.2201, 0.8101], ["O", 0.826, 0.9245, 0.9142], ["Hf", 0.8508, 0.8871, 0.753], ["Hf", 0.0379, 0.0858, 0.8883], ["Hf", 0.5016, 0.6015, 0.8454], ["O", 0.2901, 0.8315, 0.7075], ["Al", 0.1729, 0.1073, 0.8258], ["O", 0.8243, 0.3262, 0.7028], ["O", 0.1945, 0.8242, 0.6531], ["Al", 0.6201, 0.5568, 0.7227], ["O", 0.9508, 0.4245, 0.8552], ["O", 0.6198, 0.2805, 0.8795], ["Hf", 0.581, 0.4552, 0.893], ["O", 0.7822, 0.6664, 0.7025], ["Hf", 0.8238, 0.8314, 0.6766], ["O", 0.4073, 0.4569, 0.9009], ["Hf", 0.1728, 0.6612, 0.6818], ["O", 0.9979, 0.8341, 0.7537], ["Hf", 0.0123, 0.7675, 0.7926], ["O", 0.8309, 0.9316, 0.7116], ["O", 0.1831, 0.0102, 0.7013], ["Hf", 0.6681, 0.5514, 0.7829], ["Hf", 0.8467, 0.4865, 0.9386], ["O", 0.5023, 0.9353, 0.7624], ["Hf", 0.8109, 0.5196, 0.6812], ["O", 0.5356, 0.6051, 0.802], ["Hf", 0.8309, 0.9648, 0.8232], ["O", 0.6782, 0.3182, 0.9577], ["O", 0.3033, 0.5313, 0.8503], ["Hf", 0.3579, 0.9579, 0.7449], ["O", 0.9941, 0.5945, 0.7066], ["O", 0.1335, 0.2212, 0.9222], ["O", 0.0912, 0.9582, 0.9132], ["O", 0.8597, 0.3557, 0.912], ["Al", 0.4773, 0.64, 0.6684], ["O", 0.3151, 0.3175, 0.705], ["O", 0.9978, 0.4743, 0.9607], ["O", 0.7641, 0.5859, 0.9124], ["Hf", 0.2037, 0.6202, 0.7841], ["Hf", 0.3241, 0.9998, 0.6774], ["O", 0.9629, 0.2244, 0.889], ["Al", 0.4348, 0.3472, 0.6768], ["O", 0.2967, 0.1539, 0.9604], ["O", 0.138, 0.3095, 0.6504], ["O", 0.3719, 0.764, 0.8119], ["O", 0.8304, 0.5735, 0.8084], ["O", 0.642, 0.7841, 0.6547], ["Hf", 0.9037, 0.4478, 0.7415], ["O", 0.5998, 0.4205, 0.6949], ["O", 0.8903, 0.9308, 0.8617], ["Hf", 0.2835, 0.8642, 0.834], ["O", 0.0074, 0.5856, 0.7739], ["Hf", 0.661, 0.1789, 0.6775], ["O", 0.535, 0.0145, 0.9588], ["O", 0.861, 0.6567, 0.9637], ["O", 0.197, 0.5048, 0.6973], ["O", 0.1927, 0.3893, 0.9613], ["Hf", 0.0443, 0.2702, 0.7779], ["Al", 0.8305, 0.9908, 0.9495], ["Hf", 0.0325, 0.3359, 0.9295], ["O", 0.9452, 0.9368, 0.963], ["O", 0.6264, 0.6839, 0.8801], ["O", 0.3463, 0.6725, 0.6542], ["O", 0.4915, 0.6031, 0.7051], ["Al", 0.5141, 0.8502, 0.9454], ["O", 0.025, 0.6814, 0.9178], ["Al", 0.3952, 0.285, 0.7736], ["O", 0.466, 0.4867, 0.6518], ["Hf", 0.2296, 0.7458, 0.9212], ["O", 0.3276, 0.1262, 0.7525], ["O", 0.2251, 0.8238, 0.7758], ["Hf", 0.1652, 0.1427, 0.7268], ["Hf", 0.5374, 0.7977, 0.786], ["O", 0.3756, 0.6455, 0.7605], ["O", 0.6632, 0.8602, 0.9622], ["O", 0.4897, 0.4458, 0.7504], ["Hf", 0.1534, 0.5569, 0.8631], ["O", 0.4884, 0.4898, 0.9616], ["O", 0.5075, 0.0241, 0.6524], ["Hf", 0.5311, 0.2582, 0.8329], ["O", 0.0063, 0.5043, 0.655], ["O", 0.435, 0.0528, 0.8383], ["Al", 0.2313, 0.0067, 0.9379], ["O", 0.4765, 0.2857, 0.9202], ["O", 0.1927, 0.1443, 0.8625], ["Hf", 0.9049, 0.4385, 0.8125], ["O", 0.8252, 0.1721, 0.6564], ["O", 0.7395, 0.9495, 0.7819], ["O", 0.7535, 0.0618, 0.8508], ["O", 0.6738, 0.6954, 0.7523], ["O", 0.7568, 0.4966, 0.7463], ["O", 0.859, 0.8174, 0.8003], ["O", 0.16, 0.5366, 0.9075], ["Hf", 0.5545, 0.151, 0.9239], ["O", 0.8825, 0.1647, 0.9586], ["O", 0.9752, 0.9656, 0.6525], ["O", 0.0289, 0.1348, 0.8137]]}, "structure_after_r2scan": {"lattice_angstrom": [[9.567, 5.524, 0.0], [-9.567, 5.524, 0.0], [0.0, 0.0, 45.736]], "sites_fractional": [["Ga", 1.0, 0.4977, 0.6139], ["Ga", 0.1665, 0.8303, 0.6129], ["Ga", 0.0009, 0.998, 0.6141], ["Ga", 0.1648, 0.3308, 0.6124], ["Ga", 0.3324, 0.6661, 0.6135], ["Ga", 0.3364, 0.1695, 0.6142], ["Ga", 0.497, 0.4971, 0.6119], ["Ga", 0.6641, 0.8287, 0.6136], ["Ga", 0.5006, 0.0003, 0.6127], ["Ga", 0.6697, 0.3332, 0.612], ["Ga", 0.8362, 0.6656, 0.6111], ["Ga", 0.8325, 0.1645, 0.6149], ["N", 0.1665, 0.664, 0.5994], ["N", 0.333, 0.0009, 0.5998], ["N", 0.1684, 0.1641, 0.5997], ["N", 0.3314, 0.4996, 0.5988], ["N", 0.5002, 0.8328, 0.5998], ["N", 0.5022, 0.3333, 0.5993], ["N", 0.6659, 0.6642, 0.599], ["N", 0.8308, 0.9974, 0.6005], ["N", 0.6681, 0.1657, 0.5991], ["N", 0.8356, 0.4984, 0.5986], ["N", 0.003, 0.8329, 0.5987], ["N", 0.996, 0.3303, 0.5993], ["Ga", 0.1665, 0.666, 0.5568], ["Ga", 0.3331, 0.0004, 0.557], ["Ga", 0.1669, 0.166, 0.557], ["Ga", 0.3326, 0.5001, 0.5565], ["Ga", 0.5001, 0.8332, 0.5569], ["Ga", 0.5001, 0.3331, 0.5565], ["Ga", 0.6665, 0.6666, 0.5565], ["Ga", 0.833, 0.0001, 0.5574], ["Ga", 0.6676, 0.1665, 0.5567], ["Ga", 0.8342, 0.4997, 0.5563], ["Ga", 0.001, 0.8339, 0.5565], ["Ga", 0.9989, 0.3329, 0.5569], ["N", 0.0, 0.5, 0.5427], ["N", 0.1667, 0.8333, 0.5427], ["N", 0.0, 0.0, 0.5427], ["N", 0.1667, 0.3333, 0.5427], ["N", 0.3333, 0.6667, 0.5427], ["N", 0.3333, 0.1667, 0.5427], ["N", 0.5, 0.5, 0.5427], ["N", 0.6667, 0.8333, 0.5427], ["N", 0.5, 0.0, 0.5427], ["N", 0.6667, 0.3333, 0.5427], ["N", 0.8333, 0.6667, 0.5427], ["N", 0.8333, 0.1667, 0.5427], ["Ga", 0.0, 0.5, 0.4999], ["Ga", 0.1667, 0.8333, 0.4999], ["Ga", 0.0, 0.0, 0.4999], ["Ga", 0.1667, 0.3333, 0.4999], ["Ga", 0.3333, 0.6667, 0.4999], ["Ga", 0.3333, 0.1667, 0.4999], ["Ga", 0.5, 0.5, 0.4999], ["Ga", 0.6667, 0.8333, 0.4999], ["Ga", 0.5, 0.0, 0.4999], ["Ga", 0.6667, 0.3333, 0.4999], ["Ga", 0.8333, 0.6667, 0.4999], ["Ga", 0.8333, 0.1667, 0.4999], ["N", 0.1667, 0.6667, 0.4859], ["N", 0.3333, 1.0, 0.4859], ["N", 0.1667, 0.1667, 0.4859], ["N", 0.3333, 0.5, 0.4859], ["N", 0.5, 0.8333, 0.4859], ["N", 0.5, 0.3333, 0.4859], ["N", 0.6667, 0.6667, 0.4859], ["N", 0.8333, 1.0, 0.4859], ["N", 0.6667, 0.1667, 0.4859], ["N", 0.8333, 0.5, 0.4859], ["N", 0.0, 0.8333, 0.4859], ["N", 1.0, 0.3333, 0.4859], ["Ga", 0.1667, 0.6667, 0.4431], ["Ga", 0.3333, 1.0, 0.4431], ["Ga", 0.1667, 0.1667, 0.4431], ["Ga", 0.3333, 0.5, 0.4431], ["Ga", 0.5, 0.8333, 0.4431], ["Ga", 0.5, 0.3333, 0.4431], ["Ga", 0.6667, 0.6667, 0.4431], ["Ga", 0.8333, 1.0, 0.4431], ["Ga", 0.6667, 0.1667, 0.4431], ["Ga", 0.8333, 0.5, 0.4431], ["Ga", 0.0, 0.8333, 0.4431], ["Ga", 1.0, 0.3333, 0.4431], ["N", 0.0, 0.5, 0.4291], ["N", 0.1667, 0.8333, 0.4291], ["N", 0.0, 0.0, 0.4291], ["N", 0.1667, 0.3333, 0.4291], ["N", 0.3333, 0.6667, 0.4291], ["N", 0.3333, 0.1667, 0.4291], ["N", 0.5, 0.5, 0.4291], ["N", 0.6667, 0.8333, 0.4291], ["N", 0.5, 0.0, 0.4291], ["N", 0.6667, 0.3333, 0.4291], ["N", 0.8333, 0.6667, 0.4291], ["N", 0.8333, 0.1667, 0.4291], ["Ga", 0.0, 0.5, 0.3863], ["Ga", 0.1667, 0.8333, 0.3863], ["Ga", 0.0, 0.0, 0.3863], ["Ga", 0.1667, 0.3333, 0.3863], ["Ga", 0.3333, 0.6667, 0.3863], ["Ga", 0.3333, 0.1667, 0.3863], ["Ga", 0.5, 0.5, 0.3863], ["Ga", 0.6667, 0.8333, 0.3863], ["Ga", 0.5, 0.0, 0.3863], ["Ga", 0.6667, 0.3333, 0.3863], ["Ga", 0.8333, 0.6667, 0.3863], ["Ga", 0.8333, 0.1667, 0.3863], ["N", 0.1667, 0.6667, 0.3723], ["N", 0.3333, 1.0, 0.3723], ["N", 0.1667, 0.1667, 0.3723], ["N", 0.3333, 0.5, 0.3723], ["N", 0.5, 0.8333, 0.3723], ["N", 0.5, 0.3333, 0.3723], ["N", 0.6667, 0.6667, 0.3723], ["N", 0.8333, 1.0, 0.3723], ["N", 0.6667, 0.1667, 0.3723], ["N", 0.8333, 0.5, 0.3723], ["N", 0.0, 0.8333, 0.3723], ["N", 1.0, 0.3333, 0.3723], ["H", 0.3333, 1.0, 0.35], ["H", 0.1667, 0.1667, 0.35], ["H", 0.3333, 0.5, 0.35], ["H", 0.5, 0.8333, 0.35], ["H", 0.6667, 0.6667, 0.35], ["H", 0.6667, 0.1667, 0.35], ["H", 0.8333, 0.5, 0.35], ["H", 0.0, 0.8333, 0.35], ["H", 1.0, 0.3333, 0.35], ["Ga", 0.9999, 0.4986, 0.0007], ["Ga", 0.167, 0.8347, 0.999], ["Ga", 0.9971, 0.9955, 0.0014], ["Ga", 0.1689, 0.3422, 0.0001], ["Ga", 0.3295, 0.6687, 0.9979], ["Ga", 0.3286, 0.1667, 0.0003], ["Ga", 0.4997, 0.5025, 0.0005], ["Ga", 0.6639, 0.834, 0.0028], ["Ga", 0.5037, 0.0051, 0.9997], ["Ga", 0.6642, 0.3315, 0.999], ["Ga", 0.8365, 0.669, 0.0027], ["Ga", 0.839, 0.1716, 0.9995], ["N", 0.165, 0.6679, 0.0132], ["N", 0.335, 0.002, 0.0133], ["N", 0.1623, 0.1688, 0.0136], ["N", 0.3351, 0.508, 0.0146], ["N", 0.4958, 0.8342, 0.014], ["N", 0.4985, 0.3317, 0.0137], ["N", 0.6683, 0.6691, 0.0145], ["N", 0.8326, 0.0023, 0.0146], ["N", 0.671, 0.169, 0.0135], ["N", 0.8312, 0.497, 0.0142], ["N", 0.0043, 0.8349, 0.0154], ["N", 0.0006, 0.3345, 0.0148], ["Ga", 0.167, 0.6671, 0.0562], ["Ga", 0.3336, 0.0001, 0.0562], ["Ga", 0.1661, 0.1674, 0.0565], ["Ga", 0.3335, 0.5017, 0.0566], ["Ga", 0.4983, 0.833, 0.0566], ["Ga", 0.5002, 0.3329, 0.0564], ["Ga", 0.6665, 0.6666, 0.0571], ["Ga", 0.8336, 0.0011, 0.057], ["Ga", 0.6676, 0.1671, 0.0563], ["Ga", 0.8328, 0.4986, 0.0567], ["Ga", 0.0013, 0.8338, 0.0574], ["Ga", 0.0001, 0.3332, 0.0569], ["N", 0.0, 0.5, 0.0708], ["N", 0.1667, 0.8333, 0.0708], ["N", 0.0, 0.0, 0.0708], ["N", 0.1667, 0.3333, 0.0708], ["N", 0.3333, 0.6667, 0.0708], ["N", 0.3333, 0.1667, 0.0708], ["N", 0.5, 0.5, 0.0708], ["N", 0.6667, 0.8333, 0.0708], ["N", 0.5, 0.0, 0.0708], ["N", 0.6667, 0.3333, 0.0708], ["N", 0.8333, 0.6667, 0.0708], ["N", 0.8333, 0.1667, 0.0708], ["Ga", 0.0, 0.5, 0.1136], ["Ga", 0.1667, 0.8333, 0.1136], ["Ga", 0.0, 0.0, 0.1136], ["Ga", 0.1667, 0.3333, 0.1136], ["Ga", 0.3333, 0.6667, 0.1136], ["Ga", 0.3333, 0.1667, 0.1136], ["Ga", 0.5, 0.5, 0.1136], ["Ga", 0.6667, 0.8333, 0.1136], ["Ga", 0.5, 0.0, 0.1136], ["Ga", 0.6667, 0.3333, 0.1136], ["Ga", 0.8333, 0.6667, 0.1136], ["Ga", 0.8333, 0.1667, 0.1136], ["N", 0.1667, 0.6667, 0.1276], ["N", 0.3333, 1.0, 0.1276], ["N", 0.1667, 0.1667, 0.1276], ["N", 0.3333, 0.5, 0.1276], ["N", 0.5, 0.8333, 0.1276], ["N", 0.5, 0.3333, 0.1276], ["N", 0.6667, 0.6667, 0.1276], ["N", 0.8333, 1.0, 0.1276], ["N", 0.6667, 0.1667, 0.1276], ["N", 0.8333, 0.5, 0.1276], ["N", 0.0, 0.8333, 0.1276], ["N", 1.0, 0.3333, 0.1276], ["Ga", 0.1667, 0.6667, 0.1704], ["Ga", 0.3333, 1.0, 0.1704], ["Ga", 0.1667, 0.1667, 0.1704], ["Ga", 0.3333, 0.5, 0.1704], ["Ga", 0.5, 0.8333, 0.1704], ["Ga", 0.5, 0.3333, 0.1704], ["Ga", 0.6667, 0.6667, 0.1704], ["Ga", 0.8333, 1.0, 0.1704], ["Ga", 0.6667, 0.1667, 0.1704], ["Ga", 0.8333, 0.5, 0.1704], ["Ga", 0.0, 0.8333, 0.1704], ["Ga", 1.0, 0.3333, 0.1704], ["N", 0.0, 0.5, 0.1844], ["N", 0.1667, 0.8333, 0.1844], ["N", 0.0, 0.0, 0.1844], ["N", 0.1667, 0.3333, 0.1844], ["N", 0.3333, 0.6667, 0.1844], ["N", 0.3333, 0.1667, 0.1844], ["N", 0.5, 0.5, 0.1844], ["N", 0.6667, 0.8333, 0.1844], ["N", 0.5, 0.0, 0.1844], ["N", 0.6667, 0.3333, 0.1844], ["N", 0.8333, 0.6667, 0.1844], ["N", 0.8333, 0.1667, 0.1844], ["Ga", 0.0, 0.5, 0.2271], ["Ga", 0.1667, 0.8333, 0.2271], ["Ga", 0.0, 0.0, 0.2271], ["Ga", 0.1667, 0.3333, 0.2271], ["Ga", 0.3333, 0.6667, 0.2271], ["Ga", 0.3333, 0.1667, 0.2271], ["Ga", 0.5, 0.5, 0.2271], ["Ga", 0.6667, 0.8333, 0.2271], ["Ga", 0.5, 0.0, 0.2271], ["Ga", 0.6667, 0.3333, 0.2271], ["Ga", 0.8333, 0.6667, 0.2271], ["Ga", 0.8333, 0.1667, 0.2271], ["N", 0.1667, 0.6667, 0.2411], ["N", 0.3333, 1.0, 0.2411], ["N", 0.1667, 0.1667, 0.2411], ["N", 0.3333, 0.5, 0.2411], ["N", 0.5, 0.8333, 0.2411], ["N", 0.5, 0.3333, 0.2411], ["N", 0.6667, 0.6667, 0.2411], ["N", 0.8333, 1.0, 0.2411], ["N", 0.6667, 0.1667, 0.2411], ["N", 0.8333, 0.5, 0.2411], ["N", 0.0, 0.8333, 0.2411], ["N", 1.0, 0.3333, 0.2411], ["H", 0.3333, 1.0, 0.2634], ["H", 0.1667, 0.1667, 0.2634], ["H", 0.3333, 0.5, 0.2634], ["H", 0.5, 0.8333, 0.2634], ["H", 0.6667, 0.6667, 0.2634], ["H", 0.6667, 0.1667, 0.2634], ["H", 0.8333, 0.5, 0.2634], ["H", 0.0, 0.8333, 0.2634], ["H", 1.0, 0.3333, 0.2634], ["O", 0.4893, 0.0945, 0.7058], ["O", 0.8417, 0.66, 0.6508], ["O", 0.6079, 0.8196, 0.8353], ["O", 0.3503, 0.9847, 0.9178], ["O", 0.0454, 0.2285, 0.7113], ["Hf", 0.7803, 0.239, 0.8718], ["O", 0.0044, 0.0907, 0.7578], ["Hf", 0.6654, 0.8908, 0.8821], ["O", 0.7181, 0.2838, 0.8282], ["O", 0.1669, 0.8509, 0.9585], ["O", 0.0957, 0.4358, 0.8077], ["O", 0.6605, 0.0828, 0.9026], ["Hf", 0.9114, 0.7864, 0.9285], ["Hf", 0.3351, 0.3511, 0.937], ["O", 0.5391, 0.443, 0.8488], ["O", 0.1169, 0.4573, 0.751], ["O", 0.099, 0.6586, 0.8246], ["Hf", 0.3086, 0.4802, 0.7319], ["O", 0.1358, 0.9323, 0.8211], ["O", 0.8697, 0.3058, 0.7749], ["O", 0.339, 0.7265, 0.9578], ["O", 0.492, 0.8171, 0.9082], ["Hf", 0.0166, 0.3197, 0.6793], ["O", 0.3664, 0.187, 0.6554], ["O", 0.2367, 0.3133, 0.7622], ["O", 0.562, 0.3455, 0.7914], ["O", 0.6887, 0.3372, 0.6527], ["O", 0.2396, 0.7686, 0.8739], ["O", 0.3277, 0.223, 0.8102], ["O", 0.8196, 0.9258, 0.914], ["Hf", 0.8455, 0.8895, 0.7534], ["Hf", 0.0332, 0.0875, 0.8882], ["Hf", 0.4966, 0.6039, 0.8452], ["O", 0.2847, 0.83, 0.708], ["Al", 0.1666, 0.1103, 0.8257], ["O", 0.8224, 0.3258, 0.7028], ["O", 0.1927, 0.8241, 0.6531], ["Al", 0.6168, 0.5547, 0.7226], ["O", 0.945, 0.4248, 0.855], ["O", 0.612, 0.2821, 0.879], ["Hf", 0.5762, 0.4577, 0.8927], ["O", 0.7763, 0.663, 0.7018], ["Hf", 0.8232, 0.8308, 0.6767], ["O", 0.4037, 0.4605, 0.9012], ["Hf", 0.1692, 0.6611, 0.682], ["O", 0.9929, 0.8363, 0.7534], ["Hf", 0.0069, 0.7706, 0.7924], ["O", 0.8299, 0.9318, 0.7113], ["O", 0.1825, 0.0114, 0.7017], ["Hf", 0.6631, 0.5528, 0.7827], ["Hf", 0.8428, 0.4886, 0.9382], ["O", 0.4936, 0.9375, 0.7627], ["Hf", 0.8065, 0.5173, 0.6813], ["O", 0.5342, 0.6105, 0.802], ["Hf", 0.8252, 0.9674, 0.8233], ["O", 0.6753, 0.3202, 0.9581], ["O", 0.2991, 0.5359, 0.8505], ["Hf", 0.3498, 0.9587, 0.7451], ["O", 0.9904, 0.5939, 0.7064], ["O", 0.1316, 0.225, 0.9218], ["O", 0.0857, 0.9598, 0.9133], ["O", 0.8525, 0.3565, 0.9118], ["Al", 0.4757, 0.64, 0.6687], ["O", 0.3108, 0.3171, 0.7053], ["O", 0.9944, 0.4776, 0.9604], ["O", 0.7595, 0.5872, 0.9121], ["Hf", 0.1979, 0.621, 0.7844], ["Hf", 0.3217, 0.9988, 0.6778], ["O", 0.9544, 0.2227, 0.8896], ["Al", 0.4301, 0.3456, 0.6772], ["O", 0.2923, 0.1545, 0.9604], ["O", 0.1376, 0.3097, 0.651], ["O", 0.3653, 0.7667, 0.8122], ["O", 0.8257, 0.5761, 0.8082], ["O", 0.6411, 0.7839, 0.6548], ["Hf", 0.9009, 0.4485, 0.7416], ["O", 0.5942, 0.4166, 0.6952], ["O", 0.8855, 0.9322, 0.8614], ["Hf", 0.2756, 0.8671, 0.8338], ["O", 0.0028, 0.5878, 0.7737], ["Hf", 0.6588, 0.1772, 0.6782], ["O", 0.53, 0.016, 0.959], ["O", 0.8547, 0.6584, 0.9634], ["O", 0.194, 0.5066, 0.6975], ["O", 0.1868, 0.3894, 0.9614], ["Hf", 0.04, 0.2722, 0.7777], ["Al", 0.8261, 0.9928, 0.9492], ["Hf", 0.028, 0.3378, 0.9291], ["O", 0.9408, 0.9389, 0.9628], ["O", 0.622, 0.6857, 0.8796], ["O", 0.3447, 0.6721, 0.6544], ["O", 0.4882, 0.6038, 0.7054], ["Al", 0.5094, 0.8521, 0.9453], ["O", 0.02, 0.6829, 0.918], ["Al", 0.3901, 0.2875, 0.7738], ["O", 0.4645, 0.4866, 0.6521], ["Hf", 0.2245, 0.7454, 0.9208], ["O", 0.3222, 0.1279, 0.753], ["O", 0.2197, 0.8269, 0.7768], ["Hf", 0.1616, 0.1434, 0.727], ["Hf", 0.5291, 0.8015, 0.7866], ["O", 0.3714, 0.6461, 0.7611], ["O", 0.6591, 0.8636, 0.9623], ["O", 0.4849, 0.4467, 0.7505], ["Hf", 0.1475, 0.5595, 0.8624], ["O", 0.4833, 0.4924, 0.9619], ["O", 0.5061, 0.025, 0.6526], ["Hf", 0.5244, 0.2595, 0.8328], ["O", 0.0053, 0.503, 0.6549], ["O", 0.4282, 0.054, 0.8382], ["Al", 0.2255, 0.0068, 0.9379], ["O", 0.4752, 0.2906, 0.9207], ["O", 0.1874, 0.1482, 0.8624], ["Hf", 0.8984, 0.4399, 0.8124], ["O", 0.8231, 0.1712, 0.6564], ["O", 0.7324, 0.9495, 0.782], ["O", 0.7499, 0.065, 0.8509], ["O", 0.675, 0.6944, 0.7515], ["O", 0.7523, 0.494, 0.746], ["O", 0.8553, 0.8215, 0.8002], ["O", 0.1533, 0.5374, 0.907], ["Hf", 0.5488, 0.1524, 0.924], ["O", 0.8785, 0.1664, 0.9586], ["O", 0.9753, 0.9662, 0.6527], ["O", 0.0235, 0.1382, 0.8137]]}, "definitions": "The barrier for holes is the channel's valence edge less the insulator's, and that for electrons is the insulator's conduction edge less the channel's. By our own rule, the glass's valence edge passes over one filled level for every 20 anions, which in oxides usually puts it 0.2 to 0.7 eV under the highest, and with nitrogen can put it further. Its conduction edge passes over up to as many empty levels that are spread over fewer than ten atoms.", "run_times": ["r²SCAN and HSE06 on the channel's crystal (4 atoms): 11 s on 16 vCPUs (Intel Xeon).", "melt, quench and vibrations of the glass with PET-MAD, 6 runs (116 atoms): 1,861 to 2,797 s each on 4 vCPUs (AMD EPYC).", "r²SCAN relaxation of the glass in the DFT code, 6 runs (116 atoms): 190 to 754 s each on 16 vCPUs (AMD EPYC, Intel Xeon).", "levels of the glass in the DFT code, once with HSE06 and twice with dielectric-dependent PBE0, 6 runs (116 atoms): 586 to 992 s each on 16 vCPUs (AMD EPYC, Intel Xeon).", "melt and quench of the insulator on the channel with PET-MAD, 10 runs (293 atoms): 662 to 1,706 s each on 16 vCPUs (AMD EPYC, Intel Xeon).", "r²SCAN relaxation of the stack in the DFT code, 10 runs (383 atoms): 480 to 2,943 s each on 16 vCPUs (AMD EPYC, Intel Xeon)."]}